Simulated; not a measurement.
{"capacitor": "A film of polar (Pca2₁) Hf₀.₅Zr₀.₅O₂ (111), 6 cation planes thick, at the polar bulk's lattice, between N-ended VN(111) electrodes", "model": "It's a periodic stack at 0 K, which starts as one domain with abrupt, coherent interfaces, though the search may move their outermost anions. One slab of the electrode joins the film's top to the next image's bottom, which shorts the capacitor. The cell's area is 45.3 Å², each plane has 4 of the film's cations, and the electrodes are strained onto it. The alloy is one ordered arrangement, with the same composition in every layer, so its gap can differ from a random alloy's. Unless a change is named, the film starts stoichiometric, with each face ending in a whole plane of O, one for each outermost cation. Its polar axis is at about 55° to its normal. Polarisation is counted from the cubic fluorite's, with every O kept between its two planes of cations.", "method": "Plane-wave PAW DFT in VASP 6.6.1 at 520 eV, with 4 irreducible k-points, Gaussian smearing of 0.15 eV and no spin. For each face the learned potential PET-MAD proposed structures, from a basin-hopping search of the registry and the outermost atoms' places, at one orientation of the electrode. Where it found several low ones, they were ranked by three DFT steps each, in a film of 4 cation planes whose middle was held as in the bulk. The whole stack's atoms and its third cell vector were then relaxed in r²SCAN+rVV10, with PET-MAD proposing the steps. Every other method is a single point on that structure. A barrier is the distance from the Fermi level to the film's band edge, extrapolated to its outermost cations along the straight line of the electrostatic potential at its middle's atoms, whose slope is the field. In a polar (001) fluorite that line is fitted with a tail from each face, which falls to 31% a plane, so its field is the one that the middle would have without the faces' distortions. r²SCAN+rVV10's edges are those of a crystal that repeats the film's middle, on a Γ-centred mesh and without spin–orbit coupling. Each other method's edges are those, moved by its difference from r²SCAN+rVV10 in the bulk. r²SCAN+rVV10, PBEsol, LDA and RPBE, whose gaps are too small, are each self-consistent in the whole stack. The values with HSE06's edges keep r²SCAN+rVV10's potential and Fermi level in the stack. The polarisation is the Berry phase of the crystal that repeats the middle, and the displacement field adds the electrons' response to the film's field, by PBEsol's optical permittivity. A layer's offset is null where it lacks a fifth or more of the bulk's anions. A contact is a pair within 1.2 times the sum of its covalent radii, and isn't a bond where anions lie between two metals.", "known_errors": "These ideal interfaces miss our marks against measured ones, which are rough, oxidised and full of defects. Our 52 barriers with HSE06's edges are a mean of 0.6 eV (28%) off, counting three that we couldn't calculate as wholly wrong, and their changes between electrodes 0.47 eV (94%), with 71% of signs right. In GaN the Fermi level always came out too near the valence band, by up to 1.2 eV. In our own tests, HSE06 in the whole stack differed from its edges alone by a mean of 0.15 eV, and by up to 0.7 (25%). An electrode twice as thick moved two stacks' barriers by up to 0.07 eV (3%), and Quantum ESPRESSO matched VASP's PBEsol barriers to a mean of 0.01 eV (under 1%). The barriers' changes on switching also miss our mark. Eight are a mean of 0.7 eV (130%) from measured ones, which is worse than guessing no change. SrRuO₃'s screening length on BaTiO₃ is 2.1 and 3.4 times two measured ones. An electrode twice as thick moved two stacks' changes by 0.05 eV (14 and 10%). Faces of nearly the same energy can have very different barriers, and the search can miss a lower one. Between HfO₂, Hf₀.₅Zr₀.₅O₂ and ZrO₂ on one electrode, beyond the usual shift between those films, 30% of the barriers differed by over 0.25 eV (14% of their mean), and the worst by 2.5 eV, which can reverse the change on switching. So such a difference may come from the face that was found, and not from the film or electrode.", "numerical_checks": "The relaxation took 18 DFT points, and left a largest force of 0.022 eV/Å. A single point with spin ended with moments of up to 0.66 µB, on V, and an energy 0.036 eV a cell lower. A finer k-mesh moves PBEsol's barriers by up to 0.002 eV (0.1% of its gap), and the voltage across the film from -0.112 to -0.113 V (by 1%). Spin moves r²SCAN+rVV10's barriers by up to 0.015 eV (0.3% of its gap), and the voltage across the film from -0.151 to -0.157 V (by 4%).", "doubts": ["The electrode is strained by up to 6.9%."], "the_film's_bulk": {"lattice": "stress-free", "atoms_in_its_cell": 12, "that_cell's_r²SCAN+rVV10_edges_A": [5.245, 5.035, 5.057], "angles_deg": [90.0, 90.0, 90.0], "gaps_eV": {"r²SCAN+rVV10": 4.59, "PBEsol": 4.03, "LDA": 3.97, "RPBE": 4.14, "TASK": 5.33, "HSE06": 5.75}, "the_polar_phase's_r²SCAN+rVV10_polarisation_across_the_film_uC_per_cm2": 31.9, "its_PBEsol_optical_permittivity": 5.31}, "the_electrodes": {"crystal": "rock-salt VN", "face": "N-ended VN(111)", "r²SCAN+rVV10_bulk_a_b_c_A": [4.097, 4.097, 4.097], "principal_strains_to_fit_the_film_percent": [-4.4, -6.9], "atomic_planes": 9, "atoms_in_its_first_plane": {"N": 7}}, "on_switching": {"about": "The downward state is the upward one inverted. Each polarity has its own lowest interfaces, so these include any change in their bonding or registry, which a real electrode may not follow. The effective screening length is ε₀ times the barrier's change over the displacement field's, and is negative where that bonding outweighs the imperfect screening.", "either_electrode": {"electron_barrier_with_the_polarisation_pointing_away_less_towards_it_eV": {"r²SCAN+rVV10": 0.15, "PBEsol": 0.11, "LDA": 0.11, "RPBE": 0.12, "the_methods_agree_in_sign": "yes", "PBEsol_on_a_finer_k-mesh": 0.11, "r²SCAN+rVV10_with_spin": 0.16}, "r²SCAN+rVV10_effective_screening_length_A": 0.023}}, "polarised_upwards": {"outcome": "It stays polar, with 92% of the bulk's polarisation across its middle.", "between_the_outermost_cation_planes_A": 14.75, "barriers_at_the_bottom_and_top_eV": {"HSE06's edges on r²SCAN+rVV10's line-up": {"for_electrons": [2.08, 1.93], "for_holes": [3.65, 3.8]}, "r²SCAN+rVV10": {"for_electrons": [1.66, 1.51], "for_holes": [2.92, 3.07]}, "PBEsol": {"for_electrons": [1.4, 1.29], "for_holes": [2.61, 2.72]}, "LDA": {"for_electrons": [1.36, 1.25], "for_holes": [2.59, 2.7]}, "RPBE": {"for_electrons": [1.45, 1.34], "for_holes": [2.67, 2.79]}, "PBEsol_on_a_finer_k-mesh": {"for_electrons": [1.4, 1.29], "for_holes": [2.6, 2.72]}, "r²SCAN+rVV10_with_spin": {"for_electrons": [1.68, 1.52], "for_holes": [2.9, 3.06]}}, "upward_field_in_the_film_MV_per_cm": {"r²SCAN+rVV10": -1.0, "PBEsol": -0.8, "LDA": -0.7, "RPBE": -0.8}, "r²SCAN+rVV10_in_the_middle": {"upward_polarisation_of_its_structure_at_no_field_uC_per_cm2": 29.5, "upward_displacement_field_uC_per_cm2": 29.0, "strain_across_the_film_percent": 0.0}, "r²SCAN+rVV10_cation_planes_from_the_bottom": {"height_A": [0.0, 2.94, 5.89, 8.84, 11.79, 14.75], "cations'_offset_above_their_layer's_anions_A": [0.13, 0.16, 0.16, 0.16, 0.15, 0.2], "that_offset_in_the_bulk_A": [0.17, 0.17, 0.17, 0.17, 0.17, 0.17], "states_at_the_Fermi_level_per_eV_and_cation": [0.0067, 0.00032, 1.9e-05, 8.7e-05, 0.0018, 0.034], "cations'_mean_Bader_charge_e": [2.66, 2.67, 2.67, 2.67, 2.67, 2.58]}, "r²SCAN+rVV10_interfaces": {"bottom": {"outermost_cations_to_the_electrode's_first_plane_A": 3.39, "that_plane's_buckling_A": 0.18, "outermost_non-metals'_heights_beyond_those_cations_A": {"O": [0.61, 0.62, 0.96, 1.12]}, "contacts_from_the_film_to_the_electrode": [{"pair": "O–V", "per_nm2": 4.4, "shortest_and_mean_A": [1.93, 1.96]}, {"pair": "Hf–V", "per_nm2": 4.4, "shortest_and_mean_A": [2.98, 3.34]}, {"pair": "Zr–V", "per_nm2": 2.2, "shortest_and_mean_A": [3.67, 3.67]}], "Bader_charge_of_the_electrode's_nearer_half_e_per_nm2": 0.82, "outermost_non-metals'_mean_Bader_charges_e": {"O": -1.28}, "search": "PET-MAD relaxed 192 structures, and DFT tried 4. In J/m² over the chosen one they had 0.02, 0.13, 0.19, 0.00 in r²SCAN+rVV10, roughly, and -0.07, -0.04, -0.03, 0.00 on PET-MAD."}, "top": {"outermost_cations_to_the_electrode's_first_plane_A": 3.08, "that_plane's_buckling_A": 1.71, "outermost_non-metals'_heights_beyond_those_cations_A": {"O": [-0.05, 0.62, 0.76, 0.84]}, "contacts_from_the_film_to_the_electrode": [{"pair": "O–V", "per_nm2": 4.4, "shortest_and_mean_A": [1.89, 1.9]}, {"pair": "Hf–N", "per_nm2": 2.2, "shortest_and_mean_A": [2.2, 2.2]}, {"pair": "Zr–V", "per_nm2": 6.6, "shortest_and_mean_A": [2.97, 3.1]}, {"pair": "Hf–V", "per_nm2": 8.8, "shortest_and_mean_A": [3.22, 3.44]}], "Bader_charge_of_the_electrode's_nearer_half_e_per_nm2": -0.96, "outermost_non-metals'_mean_Bader_charges_e": {"O": -1.31}, "search": "PET-MAD relaxed 192 structures, and DFT tried 4. In J/m² over the chosen one they had 0.02, 0.02, 0.00, 0.27 in r²SCAN+rVV10, roughly, and -0.10, -0.02, 0.00, 0.08 on PET-MAD."}}, "r²SCAN+rVV10_structure": {"formula": "O48Hf12Zr12N35V28", "cell_A": [[-3.486, 6.227, 0.0], [-7.27, 0.0, 0.0], [-1.893, 0.28, 31.04]], "only_these_atoms_are_printed": "those from 0.7 Å inside the outermost cations' planes to 3.7 Å outside", "atoms_x_y_z_A": "N -2.46 0.49 -3.45; N -4.51 2.31 -3.44; N -8.60 5.81 -3.43; N -3.93 5.01 -3.43; N -1.94 3.11 -3.40; N -6.56 4.04 -3.34; N -7.03 1.45 -3.27; V -7.81 2.95 -2.47; O -7.86 4.32 -1.12; O -1.08 1.75 -0.96; O -5.59 1.23 -0.62; O -3.39 4.26 -0.61; O -5.55 5.37 -0.25; Hf -0.09 0.06 -0.21; Zr -7.41 6.19 -0.06; Zr -5.15 3.24 0.04; Hf -9.03 3.29 0.23; O -3.43 1.96 0.55; O -5.01 5.49 14.11; O -8.58 3.53 14.70; Zr -1.04 1.33 14.71; Hf -6.68 4.36 14.71; Zr -3.27 4.20 14.73; Hf -4.87 1.41 14.87; O -6.58 0.13 15.37; O -2.90 1.64 15.52; O -5.01 3.41 15.59; N -7.14 5.38 16.60; V -2.67 0.59 17.08; V -10.46 6.14 17.22; N -2.91 4.49 17.74; N -8.05 2.76 17.81; N -5.92 0.98 18.09; N -3.42 1.79 18.14; N -1.28 0.15 18.16; V -7.36 4.26 18.20; N -5.64 3.69 18.31"}}, "notes_on_the_results": {"doubts": ["In this stack, the bottom electrode's plane 2, counted from the film, rearranged, with atoms 0.7 Å (rms) from its crystal's sites.", "In this stack, the top electrode's planes 1 and 2, counted from the film, rearranged, with atoms up to 1.1 Å (rms) from its crystal's sites."]}, "run_times": ["r²SCAN+rVV10 relaxation of the film's bulk crystal in VASP (12 atoms): 830 s on 32 vCPUs (AMD EPYC).", "r²SCAN+rVV10, PBEsol, LDA, RPBE, TASK band edges of the film's bulk crystal in VASP (12 atoms): 117 s on 32 vCPUs (AMD EPYC).", "HSE06 band edges of the film's bulk crystal in VASP (12 atoms): 3,415 s on 32 vCPUs (AMD EPYC).", "r²SCAN+rVV10 Berry phases and PBEsol optical permittivity of the film's bulk crystal in VASP (12 atoms): 938 s on 32 vCPUs (AMD EPYC).", "r²SCAN+rVV10 relaxation of an electrode's bulk crystal in VASP (8 atoms): 736 s on 16 vCPUs (AMD EPYC).", "search for an interface's structure with the learned potential PET-MAD, 2 runs (99 atoms): 612 to 652 s each on 32 vCPUs (AMD EPYC, Intel Xeon).", "first relaxation of a capacitor with the learned potential PET-MAD, 8 runs (111 to 135 atoms): 22 to 49 s each on 8 vCPUs (AMD EPYC, Intel Xeon).", "r²SCAN+rVV10 relaxation of a capacitor in VASP, with steps from PET-MAD, 9 runs (111 to 135 atoms): 1,948 to 8,491 s each on 32 vCPUs (AMD EPYC, Intel Xeon).", "r²SCAN+rVV10 single point of a capacitor in VASP, with Bader charges by critic2 (135 atoms): 1,771 s on 32 vCPUs (Intel Xeon).", "PBEsol, LDA, RPBE single points of a capacitor in VASP (135 atoms): 1,418 s on 32 vCPUs (AMD EPYC).", "PBEsol single point of a capacitor in VASP (135 atoms): 1,215 s on 32 vCPUs (AMD EPYC).", "r²SCAN+rVV10 single point of a capacitor with spin in VASP (135 atoms): 2,488 s on 32 vCPUs (AMD EPYC).", "single points of a capacitor in VASP, with no result: 1,409 s on 32 vCPUs (AMD EPYC).", "r²SCAN+rVV10 band edges and Berry phase of a crystal that repeats the film's middle in VASP (12 atoms): 74 s on 32 vCPUs (Intel Xeon)."]}